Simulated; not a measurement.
{"formula": "CsGa7", "space_group": "R-3m", "property": "Seebeck coefficient against doping and temperature", "of": {"carriers": "electrons"}, "method": {"name": "Boltzmann equation at a constant relaxation time, on HSE06's bands with spin–orbit coupling, as our own script fitted them to its levels and r²SCAN's", "program": "The DFT code and BoltzTraP2 26.3.1", "known_error": "In our tests on five undoped semimetals at 300 K, it had the wrong sign in two, and missed the measured coefficients by 8 to 79 μV/K, while it gave another, Fe₂VAl, a false gap of about 1 eV. In later tests with the DFT code on ScAs and WSi₂, whose bands overlap by over 1 eV, it had the right signs, and missed their small coefficients by up to 7 μV/K. Our only test on a doped crystal whose bands overlap by over 0.1 eV in r²SCAN was Cu₃SbSe₄, which is really a semiconductor, and there it missed measured coefficients by up to 370 μV/K. Our checks add no k-points between the lines that a note describes, so a value can occasionally be off by several times what they show, above all where many bands cross near an edge, as in a supercell."}, "notes": ["Each mass is that of one parabolic band with as many electrons and the same conductivity or Seebeck coefficient. Those are of the electrons alone, and count the undoped crystal's own among them.", "The values without an axis are for grains of all orientations side by side.", "While one sign of carrier conducts, the coefficient depends on how the relaxation time changes with energy, and not on its length. The second set of values has scattering in proportion to the density of states, which in doped crystals missed measurements by more, nearly always falling short, and sometimes had the wrong sign. Among undoped semimetals it had the measured sign in CoSi, NbP, NbAs, TaAs and ScAs, but on r²SCAN's bands not in Fe₂VAl.", "Doping only moves the Fermi level in the static crystal's bands, which is crude at 10²¹ per cm³. Phonon drag and polarons are left out, and whether the crystal can be so doped or so heated isn't calculated."], "caution": "Some of these results are doubtful; see the notes after them.", "structure": {"cell": {"a": 6.644, "c": 28.889}, "sites": [["Cs", "6c", 0, 0, 0.1936], ["Ga", "6c", 0, 0, 0.4549], ["Ga", "18h", 0.1329, 0.8671, 0.6848], ["Ga", "18h", 0.1396, 0.8604, 0.0752]], "relaxed_in": "r²SCAN", "starting_structure": "a measured one from the Crystallography Open Database"}, "values": {"net_doping_per_cm3": [1e+18, 1e+19, 1e+20, 1e+21], "seebeck_coefficient_microvolt_per_K": {"300 K": [-35, -35, -33, -11], "600 K": [-47, -47, -46, -26], "900 K": [-52, -52, -52, -39]}, "seebeck_coefficient_with_scattering_by_density_of_states_microvolt_per_K": {"300 K": [43, 41, 30, 1], "600 K": [96, 96, 91, 36], "900 K": [105, 105, 106, 81]}, "seebeck_coefficient_by_axis_microvolt_per_K": {"a": {"300 K": [-34, -34, -32, -11], "600 K": [-45, -45, -44, -25], "900 K": [-49, -49, -49, -37]}, "c": {"300 K": [-49, -49, -44, -22], "600 K": [-92, -92, -85, -43], "900 K": [-124, -124, -116, -68]}}, "conductivity_over_relaxation_time_1e18_per_ohm_m_s": {"300 K": [140, 140, 150, 190], "600 K": [130, 130, 140, 180], "900 K": [120, 120, 130, 170]}, "conductivity_over_relaxation_time_by_axis_1e18_per_ohm_m_s": {"a": {"300 K": [200, 200, 210, 270], "600 K": [190, 190, 190, 250], "900 K": [180, 180, 180, 240]}, "c": {"300 K": [21, 21, 23, 33], "600 K": [18, 18, 20, 31], "900 K": [16, 16, 17, 29]}}, "undoped_seebeck_coefficient_microvolt_per_K": {"300 K": -35, "600 K": -47, "900 K": -52}, "undoped_seebeck_coefficient_with_scattering_by_density_of_states_microvolt_per_K": {"300 K": 43, "600 K": 96, "900 K": 105}, "undoped_seebeck_coefficient_by_axis_microvolt_per_K": {"a": {"300 K": -34, "600 K": -45, "900 K": -49}, "c": {"300 K": -49, "600 K": -93, "900 K": -125}}, "undoped_conductivity_over_relaxation_time_1e18_per_ohm_m_s": {"300 K": 140, "600 K": 130, "900 K": 120}, "undoped_conductivity_over_relaxation_time_by_axis_1e18_per_ohm_m_s": {"a": {"300 K": 200, "600 K": 190, "900 K": 180}, "c": {"300 K": 21, "600 K": 18, "900 K": 16}}, "undoped_carriers_of_each_sign_per_cm3": {"300 K": 5.7e+20, "600 K": 5.8e+20, "900 K": 6e+20}, "fermi_level_above_the_conduction_band_bottom_eV": {"300 K": [0.17, 0.17, 0.18, 0.27], "600 K": [0.15, 0.15, 0.17, 0.26], "900 K": [0.12, 0.13, 0.14, 0.25]}, "conductivity_mass_in_electron_masses": {"300 K": [0.23, 0.23, 0.24, 0.34], "600 K": [0.28, 0.28, 0.29, 0.38], "900 K": [0.33, 0.33, 0.33, 0.42]}, "seebeck_mass_in_electron_masses": {"300 K": [1.8, 1.8, 1.7, 0.85], "600 K": [1.5, 1.5, 1.4, 1.0], "900 K": [1.4, 1.4, 1.3, 1.1]}, "highest_power_factor_over_relaxation_time_1e10_W_per_m_K2_s": {"300 K": 17, "600 K": 29, "900 K": 35}, "doping_at_that_power_factor_per_cm3": {"300 K": 1e+17, "600 K": 1e+19, "900 K": 2e+20}, "seebeck_coefficient_at_that_power_factor_microvolt_per_K": {"300 K": -35, "600 K": -47, "900 K": -51}, "overlap_of_these_bands_eV": 0.97}, "ground_state": {"method": "r²SCAN", "program": "dft", "energy_above_hull_meV_per_atom": 0, "magnetic_order": "none"}, "notes_on_the_results": {"notes": ["The bands are r²SCAN's, corrected by a fit to HSE06's own levels at 46 k-points. Near the edges the fit misses a point that is left out of it by about 20 meV, on average.", "The bands have an overlap of 0.97 eV. A narrow gap or an overlap can change much with the method, and these results with it.", "Within 0.3 eV of their bottom, the conduction bands have minima at the zone-boundary point k = (0.5, 0, 0.5) (3 valleys), at a point near k = (0, 0.32, 1.26) (6 valleys, 0.01 eV higher), at the zone-boundary point k = (0, 0.5, 1) (3 valleys, 0.09 eV higher), at a point near k = (0.33, 0.32, 0.22) (2 valleys, 0.12 eV higher) and further off at other points. Here k is in the reciprocal axes of the conventional cell. Valleys with a barrier of under 15 meV between them count as one. Where two bands cross, the interpolation can make the crossing look like a valley.", "The sums count the calculated bands' states within 1.2 eV of the band edges, with BoltzTraP2's limit on the Fermi function's argument (fd._FD_XMAX) set to 60. For the second set, our script finds the mean squared velocity at each energy in bins of 0.005 meV, on up to eight randomly shifted k-meshes.", "BoltzTraP2 interpolated the bands from 2,107 k-points that symmetry leaves distinct, and misses further points in and around the overlap by about 4 meV. The crystal's lattice planes lie up to 9.6 Å apart, so each k-point near a band edge was put on a line of 12 across the zone, at right angles to those planes. As a check, the sums were repeated with lines of half as many, and with a Fourier series that is smoother from one line to the next, and on a coarser mesh of the interpolated bands, each time with other random shifts. That changes the given tables of Seebeck coefficients and conductivities by 1% or less, with a coefficient's size taken as at least 86 μV/K and at most 500.", "If the real crystal has a gap, even HSE06 may leave it too narrow or closed, since the structure was relaxed without one, which can move the bonds that set it.", "The undoped crystal's own electrons and holes change the coefficient by 10 μV/K or more up to 10²¹ per cm³ at 300 K, up to 10²¹ at 600 K and up to 10²¹ at 900 K, and the second set's often at heavier doping and lower temperature too. Those values hang on the overlap, and on giving electrons and holes the same relaxation time.", "The undoped values hang on the overlap, and the coefficient above all on the assumption that electrons and holes have the same relaxation time. At 300, 600 and 900 K the two sets disagree even in its sign, so the bands alone don't settle it.", "The highest power factor is sought among the dopings of 10¹⁷ to 10²¹ per cm³ that give the coefficient the carriers' own sign, and leave the Fermi level within 0.5 eV of the overlap. At 300 K it is still rising at one of those limits. At 300, 600 and 900 K its coefficient is under 100 μV/K in size, so the carriers' own conduction of heat would leave a poor thermoelectric."]}, "run_times": {"this_property": ["r²SCAN+SOC single point with band energies, 14 runs (16 atoms, 196 k-points): from 25 s (bands at 55 k-points) to 2.4 min (bands at 65 k-points) on 16 vCPUs, summing to 15 min.", "Gaussian-process model of a hybrid's correction to the bands, 4 runs: 1 to 2 s each on 4 vCPUs (AMD EPYC), summing to 7 s.", "HSE06+SOC single point with band energies, 7 runs (16 atoms, 16 k-points, bands at 6 k-points, light settings): 2.9 to 4.4 min each on 32 vCPUs (Intel Xeon), summing to 25 min.", "r²SCAN+SOC single point with band energies, 20 runs (16 atoms, 196 k-points): from 44 s to 6.2 min (both of those: bands at 75 k-points) on 16 vCPUs (Intel Xeon), summing to 56 min.", "BoltzTraP2, band interpolation and Boltzmann transport, 4 runs (16 atoms, 11 bands): from 35 s to 54 s (both of those: 2,107 irreducible k-points) on 4 vCPUs, summing to 3.0 min.", "BoltzTraP2, band interpolation and search for valleys (16 atoms, 11 bands, 628 irreducible k-points): 9 s on 4 vCPUs (AMD EPYC).", "Together these used 33 vCPU-hours."]}}